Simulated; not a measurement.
{"formula": "Au4BrCl3", "space_group": "Cmm2", "property": "relaxed structure and formation energy", "method": {"name": "r²SCAN+rVV10", "program": "our DFT code", "known_error": "On layered crystals in our tests, it missed measured formation enthalpies by 0.08 eV per atom and volumes by 1.9% on average. Its competing phases and elements may have used any of our builds. Put on one zero, their energies agreed within 0.13 meV per atom in nine of ten, but about one magnetic run in fifty ended in another state."}, "notes": ["A learned potential took the relaxation's first steps, and DFT finished it. No distortion of lower symmetry was looked for, except any that an order of spins or orbitals brings, so the crystal may be unstable against one.", "The values with spin–orbit coupling rest on a further run, with no atom moved. All the others leave it out. In our tests on six compounds, our DFT code and VASP differed by 0.01 eV per atom on average in the coupling's effect on the formation energy.", "The hull is built from a list of measured and predicted phases of these elements, in the same method. Most of those were relaxed by a learned potential and then loosely by DFT, which in a few left the potential's cell as it was.", "In our tests the cohesive energies of 22 transition metals missed by 0.4 eV per atom on average, and a compound carries its elements' errors in proportion.", "A label such as Au1 counts that element's sites, in the structure's order.", "The formation energy is relative to fcc Au, solid Br₂ and Cl₂ molecules.", "Our list of phases has no other structure of this formula, so none was compared.", "In our tests on compounds of Rh, Ir, Pd, Pt or Au with oxygen or a halogen, the gap in r²SCAN+rVV10 was typically 30 to 50% narrower than HSE06's, which may itself be too wide."], "values": {"formation_energy_eV_per_atom": -0.249, "energy_above_hull_meV_per_atom": 17, "cohesive_energy_eV_per_atom": 2.83, "band_gap_eV": 1.97, "gap_is_direct": true, "least_direct_gap_eV": 1.97, "density_g_per_cm3": 8.09, "volume_Å3_per_atom": 25.01, "magnetic_order": "none", "formation_energy_with_spin_orbit_eV_per_atom": -0.223, "band_gap_with_spin_orbit_eV": 1.91, "least_direct_gap_with_spin_orbit_eV": 1.93, "dimensions_of_bonding": 2, "is_polar": true, "nearest_neighbours_Å": {"Au–Cl": 2.33, "Au–Br": 2.46}, "neighbours": {"Au1": "2 Cl at 2.33 and 2.34 Å (180° apart) and 4 Au (2 at 2.97, 1 at 2.98 and 1 at 2.99 Å)", "Au2": "1 Cl at 2.35 Å, 1 Br at 2.46 Å (Cl–Au–Br 178°) and 4 Au (1 at 2.96, 1 at 2.97 and 2 at 2.98 Å)", "Br": "2 Au at 2.46 Å (75° apart)", "Cl1": "2 Au at 2.33 Å (80° apart)", "Cl2": "2 Au at 2.34 Å (79° apart)", "Cl3": "2 Au at 2.35 Å (78° apart)"}, "lowest_mixture_of_other_formulas": [{"formula": "AuCl2", "space_group": "P-1", "share_of_atoms": 0.562, "formation_energy_eV_per_atom": -0.421, "structure_is_from": "the Materials Project"}, {"formula": "Au", "share_of_atoms": 0.271}, {"formula": "AuBr3", "space_group": "P2_1/c", "share_of_atoms": 0.167, "formation_energy_eV_per_atom": -0.172, "structure_is_from": "the Materials Project"}], "energy_above_that_mixture_meV_per_atom": 17}, "structure": {"cell": {"a": 5.967, "b": 5.934, "c": 11.3}, "sites": [["Au", "4d", 0.2504, 0, 0], ["Au", "4e", 0, 0.2505, 0.5149], ["Br", "2a", 0, 0, 0.3419], ["Cl", "2a", 0, 0, 0.8414], ["Cl", "2b", 0, 0.5, 0.1594], ["Cl", "2b", 0, 0.5, 0.6765]], "relaxed_in": "r²SCAN+rVV10", "before_relaxation": {"source": "a calculated one from the Open Quantum Materials Database", "space_group": "Cmm2", "cell": {"a": 6.114, "b": 6.183, "c": 12.066}, "sites": [["Au", "4d", 0.2498, 0, 0], ["Au", "4e", 0, 0.2526, 0.4985], ["Br", "2a", 0, 0, 0.3398], ["Cl", "2a", 0, 0, 0.8518], ["Cl", "2b", 0, 0.5, 0.1482], ["Cl", "2b", 0, 0.5, 0.6482]]}}, "notes_on_the_results": {"notes": ["The strongest bonds, judged by their lengths, form layers, and the shortest contact between those is Cl–Cl at 3.50 Å.", "No moments survive from a start with parallel spins.", "The band gap is direct, at Γ."]}, "run_times": {"relaxation_and_ground_state": ["The learned potential PET-MAD, first guess at the structure, which DFT may not use (8 atoms): 15 s on 4 vCPUs (AMD EPYC).", "Our DFT code, r²SCAN+rVV10 single point, 2 runs (8 atoms): 12 s (32 k-points) and 28 s (50 k-points, spin-polarised) on 4 vCPUs (Intel Xeon).", "Our DFT code, r²SCAN+rVV10 relaxation (8 atoms, 50 k-points, 7 steps): 24 s on 4 vCPUs (Intel Xeon).", "Our DFT code, r²SCAN+rVV10 relaxation (8 atoms, 196 k-points, 2 steps): 11 s on 16 vCPUs (Intel Xeon).", "Our DFT code, r²SCAN+rVV10 single point with band energies, 3 runs (8 atoms, 50 k-points): from 11 s (bands at 14 k-points) to 20 s (bands at 62 k-points) on 4 vCPUs (Intel Xeon), summing to 46 s.", "Our DFT code, r²SCAN+rVV10+SOC single point with band energies (8 atoms, 32 k-points, bands at 10 k-points): 10 s on 16 vCPUs (Intel Xeon).", "Together these used 14 vCPU-minutes."]}}